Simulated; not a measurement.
{"formula": "Co3Ni", "space_group": "R-3m", "property": "optical response and colour of a metal", "method": {"name": "r²SCAN", "program": "dft", "known_error": "In our tests on 21 metals, its reflectance near 633 nm missed the measured one by 4 percentage points in the median, but by 19 to 28 in copper, TiN and AuAl₂, and in an earlier test by 38 in VN."}, "notes": ["The spectrum is that of independent particles, without local fields or spin–orbit coupling. The free electrons' damping isn't calculated, but taken as 0.1 eV. The transitions between bands are smeared by 0.1 eV, and their lifetimes, which would smooth peaks and dips, are left out.", "A reflectance is a flat surface's at normal incidence, and the colour is that of its mirror reflection in daylight. They and ε are means over polarisations. The film is free-standing and has that mean ε, and the sunlight is AM1.5G. The sphere is far smaller than the wavelength, and a value for a range is a mean over photon energy. The dip is the lowest clear local minimum from 390 to 750 nm, and its place is only rough.", "These are the figures of the magnetic order that is given, and can change much with that order. The plasma energy and colour can be far off if the moments are false.", "The lowest plasmon is taken as the first energy at which ε₁ rises through zero with an ε₂ under 2, or under 5 if that zero is sharp. The strongest peak of energy loss can lie far higher. Over 8 eV ε₁ often grazes zero, so the plasmon can be many eV wide, and another zero could have counted. Its energy hasn't been tested against measurement.", "The remaining notes are on the crystal's structure and ground state.", "r²SCAN puts the magnetic metals Cr, Fe and Co too low in energy beside many of their compounds, so one that has been made can seem unstable, most of all where that element is among its competing phases.", "r²SCAN can give a metal moments that are too large, or that the real one lacks, and can choose the wrong order."], "caution": "The crystal's structure or ground state is in some doubt; see the notes after the results.", "values": {"unscreened_plasma_energy_of_free_electrons_eV": 7.22, "least_unscreened_plasma_energy_over_polarisations_eV": 6.66, "polarisation_of_plasmon_and_onset": "across c", "lowest_plasmon_eV": 12.0, "interband_onset_eV": null, "reflectance_percent": {"450 nm": 60, "550 nm": 63, "633 nm": 67, "650 nm": 67}, "permittivity_at_633_nm": {"ε1": -12, "ε2": 21}, "dip_in_reflectance": {"wavelength_nm": 500, "reflectance_percent": 59}, "interband_ε2": {"0.5 eV": 85, "0.75 eV": 45, "1 eV": 32, "1.25 eV": 27, "1.5 eV": 23, "2 eV": 20, "3 eV": 18, "5 eV": 4.0}, "plasmonic_quality_−ε1/ε2_at_633_nm": 0.56, "colour_CIELAB": {"L*": 83, "a*": 2, "b*": 3, "C*": 4}, "sunlight_absorbed_by_an_opaque_piece_percent": 28, "daylight_through_a_10_nm_film_percent": 21, "width_of_hyperbolic_range_eV": 0.0, "absorption_of_a_small_sphere_in_water_um2_per_um3": {"400 to 700 nm": 13, "700 to 1350 nm": 3.6}, "mean_interband_ε2_from_800_to_2500_nm": 38}, "structure": {"cell": {"a": 2.466, "c": 24.348}, "sites": [["Co", "3a", 0, 0, 0], ["Co", "6c", 0, 0, 0.2502], ["Ni", "3b", 0, 0, 0.5]], "relaxed_in": "r²SCAN", "starting_structure": "a calculated one from the Alexandria database"}, "ground_state": {"method": "r²SCAN", "program": "dft", "energy_above_hull_meV_per_atom": 36, "magnetic_order": "ferromagnetic"}, "notes_on_the_results": {"notes": ["The free electrons' plasma energy is 7.22 eV (7.5 across c and 6.7 along c). The plasmon is given for light polarised across c, where the crystal conducts best. That polarisation's ε₁ first rises through zero at 10.71 eV, but with an ε₂ of 2.2 that is too damped to count as a plasmon. With such a loss a zero counts only if its width is under a fifth of its energy, and this one's width is more than that energy. The lowest zero that is sharp, or has little loss, is the plasmon at 12.00 eV.", "Up to 8 eV, the mean ε₂ of the transitions between bands has a local peak of 5.9 at 7.1 eV. For light polarised across c, the ε₂ of the transitions between bands is already over 1 at 0.3 eV, the lowest energy that is looked at, so no onset is given. A clear window, in which it stays under 1 just above the plasmon, is looked for only where the plasmon lies under 5 eV.", "At 633 nm, depending on the polarisation, it reflects 68% across c and 65% along c, a contrast of 2 points by the unrounded values.", "The absorption of a small sphere of it in water has no strong, clear peak between 0.5 and 5 eV, but rises to 131 μm² per μm³ by 5 eV. The sphere's plasmon needs ε₁ near −3.5 and a small ε₂.", "From 6.53 eV to 6.81 eV, ε₁ is negative for one polarisation and positive for another. But to count as hyperbolic it has to be larger in size than ε₂ in both, and no such range is 0.05 eV wide. Within that stretch it comes nearest at 6.60 eV, where ε is −0.25 + 4.7i across c and 0.05 + 4.4i along c.", "The remaining notes are on the crystal's structure and ground state.", "The crystal lies 36 meV per atom above another structure of this formula, one from the Materials Project in space group P6_3/mmc."]}, "run_times": {"this_property": ["r²SCAN single point with independent-particle optics (4 atoms, 5,488 k-points, 75 bands, k·p interpolation between the k-points, spin-polarised): 59 s on 16 vCPUs (AMD EPYC)."]}}